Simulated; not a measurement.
{"formula": "CrRe2O8", "space_group": "C2/m", "property": "Bader charges", "method": {"name": "r²SCAN+U+rVV10 (U = 1 eV on Cr), with Bader's analysis of the density", "program": "our DFT code", "known_error": "In our tests on over 100 crystals, our DFT code's and VASP's mean charges of an element differed by 0.01 e in the median, and by about 0.3 e at most, in perchlorates, where our DFT code's match a calculation with all the electrons."}, "notes": ["Sites are numbered by element in the order of the structure's list, and are given only where an element's atoms differ by 0.05 e or more.", "A Bader charge is not an oxidation state: in a salt it's usually smaller, and in an alloy it also counts how the atoms share the space.", "Our own script averages the atoms' charges, and gives any maximum of the density on a bond between two like atoms of a non-metal or metalloid to those atoms.", "The values leave out spin–orbit coupling.", "The remaining notes are on the crystal's structure and ground state.", "In our tests on oxides, the gap in r²SCAN with a U missed measured ones by 0.5 eV on average, and was about as often too wide as too narrow.", "r²SCAN+U+rVV10 can choose the wrong magnetic order, or give one to a crystal that really has none.", "With a U, an order of the d orbitals can distort a crystal far more than it really does."], "structure": {"cell": {"a": 9.564, "b": 5.822, "c": 5.292, "beta": 92.17}, "sites": [["Cr", "2a", 0, 0, 0], ["Re", "4i", 0.3411, 0, 0.3117], ["O", "4i", 0.1598, 0, 0.2956], ["O", "4i", 0.3842, 0, 0.6313], ["O", "8j", 0.1091, 0.2435, 0.8316]], "relaxed_in": "r²SCAN+U+rVV10 (U = 1 eV on Cr)", "starting_structure": "a calculated one, made by putting other elements into a structure from the Materials Project or the Crystallography Open Database and relaxing it with the learned potential PET-OMat"}, "values": {"mean_charges_e": {"Cr": 1.8, "Re": 2.93, "O": -0.96}, "charges_of_unlike_sites_e": {"O1": -0.93, "O2": -0.9, "O3": -1.0}, "mean_basin_volumes_Å3": {"Cr": 8.8, "Re": 11.0, "O": 14.6}}, "ground_state": {"method": "r²SCAN+U+rVV10", "program": "our DFT code", "energy_above_hull_meV_per_atom": 70, "magnetic_order": "antiferromagnetic"}, "notes_on_the_results": {"notes": ["The remaining notes are on the crystal's structure and ground state.", "The crystal's relaxation began in space group P-3m1 with 11 atoms in the primitive cell, and didn't keep that symmetry."]}, "run_times": {"this_property": ["Our DFT code, r²SCAN+U+rVV10 single point with Bader charges (22 atoms, 144 k-points, spin-polarised): 46 s on 16 vCPUs (Intel Xeon)."]}}